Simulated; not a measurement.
{"formula": "NiGaV3Se8", "space_group": "R3m", "property": "electronic permittivity and Born charges", "method": {"name": "HSE06 perturbation theory, with the ions held, on the structure from r²SCAN", "program": "dft", "known_error": "In our tests of HSE06 on 15 magnetic insulators, beside four in which it gave no value or didn't finish, the electronic permittivity was typically 6% from the measured one, and no crystal's mean error was much over 10%, except in two compounds of Eu, whose values were 20 and 51% too high."}, "notes": ["The remaining notes are on the crystal's structure and ground state.", "r²SCAN's large moments can open a gap in a chalcogenide or pnictide of Fe, Co or Ni that is really a metal, as FeSe is, though a real gap may also be over twice as wide.", "r²SCAN can choose the wrong magnetic order, or give one to a crystal that really has none."], "caution": "Some of these results are doubtful; see the notes after them.", "values": {"electronic_permittivity": null, "refractive_index": null, "principal_refractive_indices": null, "birefringence": null, "reflectance_below_the_gap": null, "electronic_polarisability_Å3_per_formula_unit": null, "electronic_permittivity_tensor": null, "born_charges_e": null}, "structure": {"cell": {"a": 7.232, "c": 17.883}, "sites": [["Ni", "3a", 0, 0, 0], ["Ga", "3a", 0, 0, 0.3799], ["V", "9b", 0.1434, 0.8566, 0.8439], ["Se", "3a", 0, 0, 0.2439], ["Se", "3a", 0, 0, 0.7518], ["Se", "9b", 0.1521, 0.8479, 0.0923], ["Se", "9b", 0.1671, 0.8329, 0.5908]], "relaxed_in": "r²SCAN", "starting_structure": "a calculated one, made by putting other elements into a structure from the Materials Project or the Crystallography Open Database and relaxing it with the learned potential PET-OMat"}, "ground_state": {"method": "r²SCAN", "program": "dft", "energy_above_hull_meV_per_atom": 5, "magnetic_order": "antiferromagnetic", "kind_of_order_is_decided_in_this_method": false}, "notes_on_the_results": {"notes": ["No permittivity is given. In HSE06 this magnet came out with no gap, or almost none. Its states weren't searched in that functional, so that needn't be the lowest.", "The remaining notes are on the crystal's structure and ground state.", "The magnetic order is undecided, since the lowest states are too close to rank with confidence.", "The Ni ions lie on a symmetry axis and, by a rough count from the net moment, may have their d level partly filled, and no run started from a Jahn–Teller distortion that alternates from ion to ion. So r²SCAN could have missed a gap that needs such a distortion, or an order of the orbitals or charges."]}, "run_times": {"this_property": ["HSE06 single point (26 atoms, 25 k-points, spin-polarised): 2.1 min on 16 vCPUs (AMD EPYC)."]}}